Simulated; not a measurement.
{"formula": "AlN", "crystal": "AlN", "space_group": "P6_3mc", "property": "how much a point defect lowers the lattice thermal conductivity", "of": {"defect": "Ni on Al's site", "site": "2b (0.3333, 0.6667, 0.0017)", "charge": -1, "unpaired_electrons": 2, "guest's_distance_from_that_site_in_r²SCAN_Å": 0.05, "masses_amu": {"Ni": 58.7, "Al": 27.0}, "1e20_per_cm3_as_percent_of_the_atoms": 0.1}, "series": ["Defects on Al's site in AlN, at a charge of −1, as scatterers of heat", "Ni on Al's site in AlN, at each charge, as a scatterer of heat", "Ni on Al's site in different crystals, at a charge of −1, as a scatterer of heat"], "method": {"programs": "VASP 6.6.1 for the forces, phono3py 4.13 for three-phonon scattering and the Boltzmann equation, FourPhonon 1.3 for four-phonon scattering, and our own scripts for the sum over the three lowest branches, isotope scattering (by Tamura's formula), relaxations, force constants and T-matrix", "steps": ["The defect's spin and starting structure were taken from a separate search of ours in VASP, among several structures. By that search's energies in r²SCAN, set against HSE06's band edges, this is its stable charge for Fermi levels from 2.65 to 4.78 eV above the valence-band top, in a gap of 5.6 eV.", "It was relaxed in r²SCAN in supercells of 72 and 192 sites, and from r²SCAN's structure in HSE06 and in PBEsol in 72, each at that method's own lattice constants, in a uniform background charge, with its spin held. Since one k-point can distort a defect in the small supercell, r²SCAN relaxed it there with 3 symmetric ones, and the force that one alone then leaves was taken out of the other two methods' relaxations. Its distances and stretching constants are given for the large supercell in r²SCAN, and for the small one in the other two. ", "In each of those, force constants were calculated for the guest and its first neighbours, and for any far-moved or spin-bearing atoms and their neighbours, by moves of ±0.02 Å, with symmetry used for equivalent atoms. In r²SCAN's small supercell that was done for the nearest 18 atoms, out to about the second neighbours, and every method takes the outer ones' part from there. HSE06 and PBEsol take the change from the small supercell to the large one from r²SCAN. Further out, to about 9 Å, the change in the force constants comes from the defect's strain and the pure crystal's third-order constants.", "Each phonon's rate of scattering is the T-matrix's, which holds to all orders for one defect in an endless crystal (after Mingo and others, 2010). It's averaged over the defect's orientations, multiplied by the concentration, and added to the phonon's other rates. A rate that is given for a frequency is a weighted mean over the phonons within about 12% of it, each scaled to it as the fourth power (or within about 20% and as the square, for the pure crystal's). So near a sharp resonance it can be far from the rate at that very frequency. Mass and bonds interfere, so their separate parts don't add up to the whole. A resonance here is a frequency at which one scattering channel's phase shift rises through an odd multiple of π/2, where that channel scatters as strongly as it can. It may be sharp or very broad, and is counted only if the shift goes on by at least 0.1π before it falls back. The shifts are found with the crystal's spectrum smoothed over about 0.2% of its highest frequency, so a resonance that needs a sharper feature of that spectrum, such as a flat band's edge, isn't counted. In 200 tests on coarser grids of frequencies and wavevectors, 96% gave the same result within 3%. In the others the lowest resonance moved by up to 60%, or was found on only one grid.", "The pure crystal was relaxed in each method, at 0 K and with no thermal expansion. HSE06's was relaxed in r²SCAN with the hybrid's change in the forces and stress added, as found in a supercell of 72 atoms.", "Its harmonic force constants come from moving each atom by ±0.02 Å, in r²SCAN in a supercell of 192 atoms. HSE06's and PBEsol's are those, plus the method's own difference from r²SCAN in 72 atoms. Each supercell has one k-point, away from Γ, and a cutoff of 420 eV. The dipoles' long-range part has VASP's Born charges in PBEsol, and the electronic permittivity in r²SCAN from our DFT code. It's multiplied by 1.01 in HSE06 and 0.92 in PBEsol, as fitted to their distant force constants.", "Its third- and fourth-order constants were fitted to the forces in small, randomly shaken supercells, in r²SCAN and in PBEsol. HSE06 has no fit of its own. It takes r²SCAN's, with the third order multiplied by 0.99, the ratio of the two methods' cubic forces in one shaken supercell.", "The conductivity is the lattice's alone, with three-phonon, four-phonon and natural isotope scattering, and is a mean over directions unless one is named. Relaxation times were summed over a mesh of 10,625 wavevectors, except in the three lowest branches, which our own script summed over 6,000 distinct ones that crowd towards Γ. There the three- and four-phonon rates are interpolated, with the three-phonon ones near Γ calculated on meshes two and four times as fine. For longer waves than were calculated, both are taken to fall as the square of the frequency. What the full solution of the Boltzmann equation adds to the relaxation times' result was taken from a mesh of 2,025 wavevectors, and the tunnelling between branches was added."], "known_error": "This method missed our pass mark against measurements at 300 K. For 11 impurities that give few free carriers, r²SCAN's added thermal resistivity is typically off by a factor of 1.6, either way, where the mark was 1.5. The worst three are off by 2.5 to 3, and the conductivity itself typically by 22%. Of 21 pairs of their samples that differ clearly, 15 are in the right order. A twelfth impurity gave no result. It's much worse for dopants that give free carriers. For five in Si, 3C-SiC and GaN, the measured added resistivity is typically four times r²SCAN's, and can be far more, probably because the carriers' own scattering is left out. So these values aren't those of a crystal with that many free carriers. The change in the force constants is cut off beyond the nearest atoms, in every method alike. Against r²SCAN's own forces for a frozen sound wave, on ten dopants, that put the bonds' part of the scattering off by about 10% in the middle of the acoustic band, and by a typical factor of 1.5 (2.7 at worst) at the lowest frequencies tested, either way. Against published calculations of 12 defects, r²SCAN's added resistivity is within 40% for nine. For three shallow dopants it's about two to four times smaller than theirs, which we haven't explained."}, "results": {"r²SCAN": {"mean_conductivity_at_300_K_without_free_carriers_W_per_m_K": {"pure": 339, "1e17 per cm³": 337, "1e18 per cm³": 325, "1e19 per cm³": 259, "1e20 per cm³": 128, "1e21 per cm³": 40.0}, "defects_per_cm3_that_lower_it_by": {"a tenth": 2.8e+18, "half": 4.9e+19}, "with_1e20_defects_per_cm3": {"fall_at_300_K_percent": 62, "added_thermal_resistivity_at_300_K_m_K_per_kW": 4.8, "conductivity_at_300_K_with_part_of_the_scattering_W_per_m_K": {"the change of mass alone": 215, "the change of the bonds alone": 154}, "other_conductivities_W_per_m_K": {"across c, at 300 K": {"pure": 347, "with_defects": 126}, "along c, at 300 K": {"pure": 324, "with_defects": 134}, "at 200 K": {"pure": 724, "with_defects": 174}, "at 400 K": {"pure": 219, "with_defects": 103}, "at 600 K": {"pure": 129, "with_defects": 75.1}, "with boundaries that limit free paths to 20 nm, at 300 K": {"pure": 36.8, "with_defects": 28.5}, "with boundaries that limit free paths to 100 nm, at 300 K": {"pure": 103, "with_defects": 57.1}, "with boundaries that limit free paths to 1000 nm, at 300 K": {"pure": 227, "with_defects": 86.6}}, "below_which_half_of_the_heat_is_carried_by_relaxation_times_at_300_K": {"frequency_THz": {"pure": 5.4}, "free_path_nm": {"pure": 280}}, "mean_scattering_rates_of_phonons_at_300_K_per_ns": {"2 THz": {"by_their_mass_alone": 0.18, "in_the_pure_crystal": 3.2}, "3 THz": {"by_their_mass_alone": 1.1, "in_the_pure_crystal": 7.0}, "4 THz": {"in_the_pure_crystal": 13}, "6 THz": {"in_the_pure_crystal": 32}, "8 THz": {"by_their_mass_alone": 55, "in_the_pure_crystal": 63}, "12 THz": {"by_their_mass_alone": 44}}}, "lowest_resonance": {"frequency_THz": 3.7}, "the_guest's_neighbours": [{"to": "1 N", "distance_Å": 2.0, "stretching_constant_eV_per_Å2": 5.1}, {"to": "2 N", "distance_Å": 2.01, "stretching_constant_eV_per_Å2": 6.4}, {"to": "1 N", "distance_Å": 2.03, "stretching_constant_eV_per_Å2": 5.4}], "Al's_neighbours_in_the_pure_crystal": [{"to": "3 N", "distance_Å": 1.89, "stretching_constant_eV_per_Å2": 9.0}, {"to": "1 N", "distance_Å": 1.9, "stretching_constant_eV_per_Å2": 8.2}], "principal_stiffnesses_against_moving_that_atom_alone_eV_per_Å2": {"Ni": [10.7, 11.8, 12.1], "Al in the pure crystal": [20.8, 23.0, 23.0]}}, "HSE06": {"mean_conductivity_at_300_K_without_free_carriers_W_per_m_K": {"pure": 334, "1e17 per cm³": 332, "1e18 per cm³": 317, "1e19 per cm³": 246, "1e20 per cm³": 117, "1e21 per cm³": 33.9}, "defects_per_cm3_that_lower_it_by": {"a tenth": 2.3e+18, "half": 4.1e+19}, "with_1e20_defects_per_cm3": {"fall_at_300_K_percent": 65, "added_thermal_resistivity_at_300_K_m_K_per_kW": 5.6, "conductivity_at_300_K_with_part_of_the_scattering_W_per_m_K": {"the change of mass alone": 212, "the change of the bonds alone": 140}, "other_conductivities_W_per_m_K": {"across c, at 300 K": {"pure": 342, "with_defects": 113}, "along c, at 300 K": {"pure": 320, "with_defects": 125}, "at 200 K": {"pure": 712, "with_defects": 152}, "at 400 K": {"pure": 216, "with_defects": 95.6}, "at 600 K": {"pure": 127, "with_defects": 70.5}, "with boundaries that limit free paths to 20 nm, at 300 K": {"pure": 36.8, "with_defects": 28.4}, "with boundaries that limit free paths to 100 nm, at 300 K": {"pure": 102, "with_defects": 56.1}, "with boundaries that limit free paths to 1000 nm, at 300 K": {"pure": 224, "with_defects": 82.2}}, "below_which_half_of_the_heat_is_carried_by_relaxation_times_at_300_K": {"frequency_THz": {"pure": 5.3}, "free_path_nm": {"pure": 280}}, "mean_scattering_rates_of_phonons_at_300_K_per_ns": {"2 THz": {"by_their_mass_alone": 0.18, "in_the_pure_crystal": 3.3}, "3 THz": {"by_their_mass_alone": 1.1, "in_the_pure_crystal": 7.1}, "4 THz": {"by_their_mass_alone": 4.9}, "6 THz": {"by_their_mass_alone": 72, "in_the_pure_crystal": 32}, "8 THz": {"by_their_mass_alone": 54, "in_the_pure_crystal": 65}, "12 THz": {"by_their_mass_alone": 44}}}, "lowest_resonance": {"frequency_THz": 3.4}, "the_guest's_neighbours": [{"to": "2 N", "distance_Å": 2.0, "stretching_constant_eV_per_Å2": 6.7}, {"to": "1 N", "distance_Å": 2.0, "stretching_constant_eV_per_Å2": 4.8}, {"to": "1 N", "distance_Å": 2.03, "stretching_constant_eV_per_Å2": 5.6}], "Al's_neighbours_in_the_pure_crystal": [{"to": "3 N", "distance_Å": 1.89, "stretching_constant_eV_per_Å2": 8.8}, {"to": "1 N", "distance_Å": 1.9, "stretching_constant_eV_per_Å2": 7.9}], "principal_stiffnesses_against_moving_that_atom_alone_eV_per_Å2": {"Ni": [10.9, 12.9, 13.1], "Al in the pure crystal": [20.6, 22.8, 22.8]}}}, "structure": {"host": {"cell_in_Å": {"r²SCAN": {"a": 3.105, "c": 4.976}, "HSE06": {"a": 3.104, "c": 4.975}, "PBEsol": {"a": 3.113, "c": 4.982}}, "sites_in_r²SCAN": [["Al", "2b", 0.3333, 0.6667, 0.0017], ["N", "2b", 0.3333, 0.6667, 0.3833]], "starting_structure": "a measured one from the Crystallography Open Database"}, "the_guest's_place_in_r²SCAN_as_fractions_of_the_cell": [0.341, 0.659, 0.997], "nearby_atoms_in_r²SCAN_in_Å_from_the_guest_with_x_along_a_and_y_in_the_plane_of_a_and_b": [["Ni", 0.0, 0.0, 0.0], ["N", 1.65, -0.95, -0.61], ["N", -0.05, 1.92, -0.59], ["N", -1.68, -0.91, -0.59], ["N", -0.04, 0.02, 2.03], ["Al", 1.53, -0.88, -2.46], ["Al", 1.51, -0.87, 2.5], ["Al", -0.04, 1.82, -2.45], ["Al", -1.59, -0.87, -2.45], ["N", -0.03, 0.02, -3.05], ["Al", -0.04, 1.81, 2.5], ["Al", 1.53, -2.67, 0.02], ["Al", 3.08, 0.01, 0.02], ["Al", -1.58, -0.87, 2.5], ["Al", 1.5, 2.7, 0.02], ["Al", -1.59, -2.65, 0.02], ["Al", -1.59, 2.7, 0.02], ["Al", -3.14, 0.02, 0.02]]}, "notes": {"on all the methods": ["These values are for this defect alone, spread at random, with no clusters or precipitates. The higher concentrations may be far more than the crystal can dissolve.", "A charged defect comes with free carriers or with other defects that balance its charge, and their own scattering is left out, as is any heat that carriers conduct. For a shallow dopant, the free carriers can scatter more than the dopant does.", "The charge's pull on the ions is included only within the supercell. In 16 tests in r²SCAN, carrying it on to 11 Å by Coulomb's law typically raised the added resistivity by about 10% (from −4 to +21%), so it's probably a little low here, unless other charges screen that pull. The rates at the lowest frequencies typically rose by half, and at most nearly threefold, while some others fell. In 56 more tests it moved the lowest resonance by over 10% in about a tenth, and at most by a factor of two.", "Scattering by the defect's spin, or by its hopping between equivalent distortions, is left out.", "Spin–orbit coupling is left out.", "In r²SCAN, the added resistivity at 1e20 per cm³ changes by 1.9% without the finest mesh of wavevectors, by relaxation times, and by 0.21% if the second neighbours' own force constants come from the strain alone.", "In the small supercell, one k-point leaves a force of up to 0.22 eV/Å in r²SCAN on the structure that was relaxed with several. So the defect feels its periodic images strongly there, and the other methods' differences from r²SCAN are less sure.", "The pure crystal's own force constants and scattering rates were calculated once beforehand, in 203 core-hours, which the runs below leave out.", "VASP prints its BRMIX warning once in a charged cell's first, rough run, since that starts from neutral atoms' density. That one is harmless."], "on r²SCAN": ["Left free, it lost some of the symmetry of r²SCAN's structure in the small supercell, but gained only 2 meV by that. The single k-point lacks that symmetry too and is the likely cause, so it was relaxed again with the symmetry held, and that is the structure used."], "on HSE06": ["Force constants that should be equal differ from their mean by up to 0.80 eV/Å², or 3.7% of a host atom's stiffness, so they are rough."]}, "run_times": ["r²SCAN relaxation in VASP, 6 runs (72 to 192 atoms): 1,290 to 11,435 s each on 32 vCPUs (AMD EPYC, Intel Xeon).", "r²SCAN relaxation in VASP (72 atoms): 1,218 s on 16 vCPUs (AMD EPYC).", "r²SCAN force constants in VASP, 5 runs (72 atoms): 1,627 to 7,402 s each on 16 vCPUs (AMD EPYC, Intel Xeon).", "the change in the force constants, and the supercell's stability, 6 runs: 2 s each on 4 vCPUs (AMD EPYC).", "r²SCAN force constants in VASP, 4 runs (192 atoms): 6,704 to 12,179 s each on 32 vCPUs (AMD EPYC, Intel Xeon).", "the T-matrix, and the Boltzmann equation in phono3py, 3 runs: 184 to 208 s each on 16 vCPUs (AMD EPYC, Intel Xeon).", "the scattering's phase shifts, for any resonances, 3 runs: 57 to 76 s each on 16 vCPUs (AMD EPYC).", "HSE06 relaxation in VASP (72 atoms): 4,459 s on 16 vCPUs (Intel Xeon).", "HSE06 single point, with the orbitals' phases, in VASP (72 atoms): 2,248 s on 16 vCPUs (AMD EPYC).", "HSE06 force constants in VASP, 3 runs (72 atoms): 10,137 to 14,780 s each on 16 vCPUs (AMD EPYC, Intel Xeon).", "PBEsol relaxation in VASP, 2 runs (72 atoms): 152 to 194 s each on 16 vCPUs (AMD EPYC).", "PBEsol force constants in VASP (72 atoms): 1,100 s on 16 vCPUs (Intel Xeon)."]}